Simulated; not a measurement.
{"formula": "Sc12Fe6In", "space_group": "Im-3", "property": "orbital make-up of the electronic states", "method": {"name": "r²SCAN, with Löwdin's projections of the states", "program": "our DFT code", "known_error": "In our tests on 61 crystals, our DFT code and VASP agreed within 0.05 eV on a centre and 1 point on a share nine times in ten, but another choice of orbitals often changes a share by 10 to 60% of itself, and typically moves a centre by 0.1 eV, or by 0.3 for an early metal's d and 0.7 for a metal's p."}, "notes": ["Our DFT code projects the states on free atoms' orbitals, made orthogonal by Löwdin's method, and our own script averages over energy, so counts and shares are approximate.", "A shell's centre is the mean energy of the middle 80% of its filled states, over all its element's atoms, and its marks are the means around their 10% and 90% points. Its count includes its share of the bonds, so a formally empty shell has one too.", "Energies are from the Fermi level, and states are counted down to −12 eV, or −17 for Sc 3d, In 5s and In 5p. A shell may have gaps between its marks, so its centre is a mean and needn't be a level. Weight in a distant band can pull a mark far out, and the centre too.", "Densities of states are of both spins, and are converged to about 5%, except beside narrow peaks and in dips. Those at the Fermi level are averaged over about 0.1 eV, so beside a steep edge they take in its tail.", "The rest of the states lies in shells that aren't named, such as most elements' outer s, or in no orbital, as between the atoms. Most metals' empty p shells aren't projected on, so their neighbours' counts and shares take in part of that weight.", "The d shell of Sc is wide enough to take in part of the neighbours' states, so its weight in the filled states and at the Fermi level can be too high.", "These states are calculated without spin–orbit coupling, which would split In 5p.", "The remaining notes are on the crystal's structure and ground state.", "r²SCAN puts the magnetic metals Cr, Fe and Co too low in energy beside many of their compounds, so one that has been made can seem unstable, most of all where that element is among its competing phases.", "r²SCAN can give a metal moments that are too large, or that the real one lacks, and can choose the wrong order."], "structure": {"cell": {"a": 9.103}, "sites": [["Sc", "24g", 0, 0.194, 0.2927], ["Fe", "12e", 0.1178, 0, 0.5], ["In", "2a", 0, 0, 0]], "relaxed_in": "r²SCAN", "starting_structure": "a calculated one from the Alexandria database"}, "values": {"filled_shells": {"Sc 3d": {"electrons_per_atom": 1.9, "centre_eV": -1.39, "lower_mark_eV": -3.2, "upper_mark_eV": -0.3}, "Fe 3d": {"electrons_per_atom": 6.9, "centre_eV": -2.29, "lower_mark_eV": -3.7, "upper_mark_eV": -0.9}, "In 5s": {"electrons_per_atom": 1.3, "centre_eV": -5.84, "lower_mark_eV": -6.6, "upper_mark_eV": -3.3}, "In 5p": {"electrons_per_atom": 3.1, "centre_eV": -1.81, "lower_mark_eV": -3.6, "upper_mark_eV": -0.6}}, "states_at_the_fermi_level_per_eV_per_atom": 0.87, "mean_states_per_eV_per_atom_in_ranges_from_the_fermi_level": {"−1.5 to 0 eV": 1.01, "−0.3 to 0 eV": 0.75, "0 to 0.3 eV": 1.0, "0 to 1.5 eV": 1.21}, "shares_at_the_fermi_level_percent": {"Sc 3d": 58, "Fe 3d": 23, "In 5p": 2, "the rest": 18}, "states_at_the_fermi_level_per_eV_per_atom_of_its_element": {"Sc 3d": 0.79, "Fe 3d": 0.62, "In 5s": 0.009, "In 5p": 0.33}}, "ground_state": {"method": "r²SCAN", "program": "our DFT code", "energy_above_hull_meV_per_atom": 103, "magnetic_order": "ferromagnetic"}, "notes_on_the_results": {"notes": ["Within 1.5 eV of the Fermi level the density of states, per eV and atom and averaged over about 0.1 eV, is highest (2.02) at +1.20 eV. Within 1.5 eV of the Fermi level it is lowest (0.57) at −0.35 eV."]}, "run_times": {"this_property": ["Our DFT code, r²SCAN single point with density of states (19 atoms, 6×6×6 k-mesh, 10×10×10 k-mesh for the density of states, spin-polarised): 2.3 min on 16 vCPUs (Intel Xeon)."]}}